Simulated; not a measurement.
{"series": "Wet etching of Si(GeH₃)₂(OH)–SiH₃, with 3 further water molecules", "what_changes": "the etchant", "about": "These values are gathered from the members' own records, and the series may have further members that aren't given here. A pair of members is compared in the methods that have both. The methods disagree on it if two put it in opposite orders, each by more than any stated margin, and it's otherwise too close to tell if one is within that margin. Signs are counted likewise. A percentage is null where the mean size is within the margin. Agreement between methods doesn't show that they're right.", "quantities": [{"quantity": "the free-energy barrier at 25 °C, in kJ/mol, as the largest rise from the separate reactants, their complex or an intermediate", "methods_and_checks": ["Each cluster is a free molecule, whose name gives the bond that breaks after a dash, or as atoms 1 and 2 of its SMILES, and one step's rate isn't a film's etch rate. The functionals' values are def2-TZVPD single points by PySCF 2.15.1, in SMD water unless another continuum is named, on B3LYP-D4's structures, which a learned potential proposed, and with B3LYP-D4's vibrations. Any CCSD(T) is Psi4 1.11's DLPNO, with MP2's correction to the basis limit and ωB97M-V's solvation. The separate reactants are the cluster alone, and the etchant with its waters, each at 1 mol/L but for water, which is pure. Every method's barrier is along the path whose top is the lowest found by ωB97M-V, though it may start from a minimum beside that path, and every method's highest free energy is on that same path, which needn't be the lowest by the other methods. These calculations missed their check against measurements. ωB97M-V's barriers are 13 kJ/mol (17%) off on average for molecules in water, and order 49 of 53 clearly different pairs rightly, but its differences are about as far off as the measured ones are large. Against films' etch rates it's 27 kJ/mol (30%) off for Si, Ge and their compounds, and 44 (54%) too low for metals' oxides. It orders only 24 of 35 clear pairs of films rightly, and wrongly makes nitride faster than silica in dilute HF, and Ge slower than Si in H₂O₂.", {"for": ["OH⁻"], "about": "Water's own path also runs in such a bath, so a barrier above water's doesn't mean that this etchant slows the step."}, {"for": ["H₂O₂, as an oxidant", "HO₂⁻, as an oxidant", "peracetic acid, as an oxidant"], "about": "In our oxidations by peroxides, ωB97M-V is on average 14 kJ/mol (about 12% of the barrier) above CCSD(T) at 100 highest saddles whose O–O is over 1.7 Å, by up to 49, but on average level with it at 292 shorter ones. So a barrier with a long O–O is probably too high, and its choice between two mechanisms with unlike O–O lengths is unreliable."}, {"for": ["H₂O₂, as an oxidant", "HO₂⁻, as an oxidant", "peracetic acid, as an oxidant"], "about": "The products' complex is the lowest oxidised form that was found, which may lie further steps beyond the last saddle."}], "members": [{"member": "water", "note": "Direct.", "ωB97M-V": 104.8, "PBE0-D3(BJ)": 104.7, "r²SCAN-D4": 102.7, "LC-ωPBE-D3(BJ)": 119.4, "ωB97M-V in C-PCM": 116.2}, {"member": "OH⁻", "note": "Associative.", "ωB97M-V": 56.4, "PBE0-D3(BJ)": 63.6, "r²SCAN-D4": 57.2, "LC-ωPBE-D3(BJ)": 62.3, "ωB97M-V in C-PCM": 47.5}, {"member": "HF", "note": "Associative.", "ωB97M-V": 94.2, "PBE0-D3(BJ)": 99.2, "r²SCAN-D4": 97.3, "LC-ωPBE-D3(BJ)": 111.8, "ωB97M-V in C-PCM": 109.1}, {"member": "F⁻", "note": "Associative.", "ωB97M-V": 67.0, "PBE0-D3(BJ)": 76.7, "r²SCAN-D4": 71.8, "LC-ωPBE-D3(BJ)": 92.1, "ωB97M-V in C-PCM": 61.3}, {"member": "HF₂⁻", "note": "Associative. Its record lists a doubt.", "ωB97M-V": 84.4, "PBE0-D3(BJ)": 87.1, "r²SCAN-D4": 81.7, "LC-ωPBE-D3(BJ)": 106.5, "ωB97M-V in C-PCM": 79.0}, {"member": "H₂O₂, as an oxidant", "note": "Oxidation in several steps.", "ωB97M-V": 113.4, "PBE0-D3(BJ)": 97.2, "r²SCAN-D4": 63.8, "LC-ωPBE-D3(BJ)": 135.0, "ωB97M-V in C-PCM": 113.7}, {"member": "HO₂⁻, as an oxidant", "note": "Oxidation in several steps.", "ωB97M-V": 44.8, "PBE0-D3(BJ)": 46.5, "r²SCAN-D4": 41.2, "LC-ωPBE-D3(BJ)": 72.6, "ωB97M-V in C-PCM": 39.8}, {"member": "peracetic acid, as an oxidant", "note": "Oxidation in several steps.", "ωB97M-V": 90.9, "PBE0-D3(BJ)": 79.3, "r²SCAN-D4": 65.5, "LC-ωPBE-D3(BJ)": 109.7, "ωB97M-V in C-PCM": 102.3}], "agreement": {"margin": 4.0, "all methods": {"on_each_member's_sign": {"agree": 8, "disagree": 0}, "on_each_pair's_order": {"agree": 19, "disagree": 7, "too_close_to_tell": 2}}, "PBE0-D3(BJ) against ωB97M-V": {"on_each_member's_sign": {"agree": 8, "disagree": 0}, "on_each_pair's_order": {"agree": 23, "disagree": 2, "too_close_to_tell": 3}, "mean_difference": -0.2, "mean_absolute_difference_as_percent_of_the_mean_size": 8.3, "mean_absolute_difference_in_changes_between_members_as_percent_of_their_mean_size": 36.0}, "r²SCAN-D4 against ωB97M-V": {"on_each_member's_sign": {"agree": 8, "disagree": 0}, "on_each_pair's_order": {"agree": 20, "disagree": 6, "too_close_to_tell": 2}, "mean_difference": -9.34, "mean_absolute_difference_as_percent_of_the_mean_size": 14.0, "mean_absolute_difference_in_changes_between_members_as_percent_of_their_mean_size": 66.3}, "LC-ωPBE-D3(BJ) against ωB97M-V": {"on_each_member's_sign": {"agree": 8, "disagree": 0}, "on_each_pair's_order": {"agree": 25, "disagree": 1, "too_close_to_tell": 2}, "mean_difference": 19.2, "mean_absolute_difference_as_percent_of_the_mean_size": 23.4, "mean_absolute_difference_in_changes_between_members_as_percent_of_their_mean_size": 27.4}, "ωB97M-V in C-PCM against ωB97M-V": {"on_each_member's_sign": {"agree": 8, "disagree": 0}, "on_each_pair's_order": {"agree": 26, "disagree": 0, "too_close_to_tell": 2}, "mean_difference": 1.62, "mean_absolute_difference_as_percent_of_the_mean_size": 9.6, "mean_absolute_difference_in_changes_between_members_as_percent_of_their_mean_size": 38.0}}}, {"quantity": "the path's highest free energy above the separate reactants at 25 °C, in kJ/mol", "methods_and_checks": ["Each cluster is a free molecule, whose name gives the bond that breaks after a dash, or as atoms 1 and 2 of its SMILES, and one step's rate isn't a film's etch rate. The functionals' values are def2-TZVPD single points by PySCF 2.15.1, in SMD water unless another continuum is named, on B3LYP-D4's structures, which a learned potential proposed, and with B3LYP-D4's vibrations. Any CCSD(T) is Psi4 1.11's DLPNO, with MP2's correction to the basis limit and ωB97M-V's solvation. The separate reactants are the cluster alone, and the etchant with its waters, each at 1 mol/L but for water, which is pure. Every method's barrier is along the path whose top is the lowest found by ωB97M-V, though it may start from a minimum beside that path, and every method's highest free energy is on that same path, which needn't be the lowest by the other methods. These calculations missed their check against measurements. ωB97M-V's barriers are 13 kJ/mol (17%) off on average for molecules in water, and order 49 of 53 clearly different pairs rightly, but its differences are about as far off as the measured ones are large. Against films' etch rates it's 27 kJ/mol (30%) off for Si, Ge and their compounds, and 44 (54%) too low for metals' oxides. It orders only 24 of 35 clear pairs of films rightly, and wrongly makes nitride faster than silica in dilute HF, and Ge slower than Si in H₂O₂.", {"for": ["OH⁻"], "about": "Water's own path also runs in such a bath, so a barrier above water's doesn't mean that this etchant slows the step."}, {"for": ["H₂O₂, as an oxidant", "HO₂⁻, as an oxidant", "peracetic acid, as an oxidant"], "about": "In our oxidations by peroxides, ωB97M-V is on average 14 kJ/mol (about 12% of the barrier) above CCSD(T) at 100 highest saddles whose O–O is over 1.7 Å, by up to 49, but on average level with it at 292 shorter ones. So a barrier with a long O–O is probably too high, and its choice between two mechanisms with unlike O–O lengths is unreliable."}, {"for": ["H₂O₂, as an oxidant", "HO₂⁻, as an oxidant", "peracetic acid, as an oxidant"], "about": "The products' complex is the lowest oxidised form that was found, which may lie further steps beyond the last saddle."}], "members": [{"member": "water", "ωB97M-V": 104.8, "PBE0-D3(BJ)": 104.7, "r²SCAN-D4": 102.7, "LC-ωPBE-D3(BJ)": 119.4, "ωB97M-V in C-PCM": 116.2}, {"member": "OH⁻", "ωB97M-V": 41.7, "PBE0-D3(BJ)": 46.7, "r²SCAN-D4": 37.2, "LC-ωPBE-D3(BJ)": 51.4, "ωB97M-V in C-PCM": 30.7}, {"member": "HF", "ωB97M-V": 94.2, "PBE0-D3(BJ)": 99.2, "r²SCAN-D4": 97.3, "LC-ωPBE-D3(BJ)": 111.8, "ωB97M-V in C-PCM": 109.1}, {"member": "F⁻", "ωB97M-V": 67.0, "PBE0-D3(BJ)": 76.7, "r²SCAN-D4": 71.8, "LC-ωPBE-D3(BJ)": 92.1, "ωB97M-V in C-PCM": 61.3}, {"member": "HF₂⁻", "ωB97M-V": 84.4, "PBE0-D3(BJ)": 87.1, "r²SCAN-D4": 81.7, "LC-ωPBE-D3(BJ)": 106.5, "ωB97M-V in C-PCM": 79.0}, {"member": "H₂O₂, as an oxidant", "ωB97M-V": 113.4, "PBE0-D3(BJ)": 97.2, "r²SCAN-D4": 63.8, "LC-ωPBE-D3(BJ)": 135.0, "ωB97M-V in C-PCM": 113.7}, {"member": "HO₂⁻, as an oxidant", "ωB97M-V": 42.1, "PBE0-D3(BJ)": 38.9, "r²SCAN-D4": 30.9, "LC-ωPBE-D3(BJ)": 71.9, "ωB97M-V in C-PCM": 31.8}, {"member": "peracetic acid, as an oxidant", "ωB97M-V": 90.9, "PBE0-D3(BJ)": 79.3, "r²SCAN-D4": 65.5, "LC-ωPBE-D3(BJ)": 109.7, "ωB97M-V in C-PCM": 102.3}], "agreement": {"margin": 4.0, "all methods": {"on_each_member's_sign": {"agree": 8, "disagree": 0}, "on_each_pair's_order": {"agree": 19, "disagree": 7, "too_close_to_tell": 2}}, "PBE0-D3(BJ) against ωB97M-V": {"on_each_member's_sign": {"agree": 8, "disagree": 0}, "on_each_pair's_order": {"agree": 22, "disagree": 2, "too_close_to_tell": 4}, "mean_difference": -1.09, "mean_absolute_difference_as_percent_of_the_mean_size": 8.4, "mean_absolute_difference_in_changes_between_members_as_percent_of_their_mean_size": 32.3}, "r²SCAN-D4 against ωB97M-V": {"on_each_member's_sign": {"agree": 8, "disagree": 0}, "on_each_pair's_order": {"agree": 19, "disagree": 6, "too_close_to_tell": 3}, "mean_difference": -11.0, "mean_absolute_difference_as_percent_of_the_mean_size": 16.2, "mean_absolute_difference_in_changes_between_members_as_percent_of_their_mean_size": 61.1}, "LC-ωPBE-D3(BJ) against ωB97M-V": {"on_each_member's_sign": {"agree": 8, "disagree": 0}, "on_each_pair's_order": {"agree": 25, "disagree": 0, "too_close_to_tell": 3}, "mean_difference": 19.9, "mean_absolute_difference_as_percent_of_the_mean_size": 24.9, "mean_absolute_difference_in_changes_between_members_as_percent_of_their_mean_size": 23.2}, "ωB97M-V in C-PCM against ωB97M-V": {"on_each_member's_sign": {"agree": 8, "disagree": 0}, "on_each_pair's_order": {"agree": 25, "disagree": 0, "too_close_to_tell": 3}, "mean_difference": 0.7, "mean_absolute_difference_as_percent_of_the_mean_size": 11.0, "mean_absolute_difference_in_changes_between_members_as_percent_of_their_mean_size": 38.4}}}, {"quantity": "the free energy of the whole reaction with the neutral reagent, between separate molecules with no explicit water at 25 °C, in kJ/mol", "methods_and_checks": ["Each cluster is a free molecule, whose name gives the bond that breaks after a dash, or as atoms 1 and 2 of its SMILES, and one step's rate isn't a film's etch rate. The functionals' values are def2-TZVPD single points by PySCF 2.15.1, in SMD water unless another continuum is named, on B3LYP-D4's structures, which a learned potential proposed, and with B3LYP-D4's vibrations. Any CCSD(T) is Psi4 1.11's DLPNO, with MP2's correction to the basis limit and ωB97M-V's solvation. The separate reactants are the cluster alone, and the etchant with its waters, each at 1 mol/L but for water, which is pure.", "Against eight measured equilibria, ωB97M-V's net reactions are 28 kJ/mol (109%) too favourable for the four in which HF replaces a borate's OH, and 6 (47%) off on average for the rest.", {"for": ["HF"], "about": "Against the NBS tables (Wagman et al., J. Phys. Chem. Ref. Data 11, Suppl. 2, 1982), ωB97M-V in SMD hydrates a lone HF 14 kJ/mol (43%) too weakly, and a water 4 kJ/mol (16%) too strongly, which by itself makes the side with HF too high."}], "members": [{"member": "water", "ωB97M-V": -102.3, "PBE0-D3(BJ)": -79.2, "r²SCAN-D4": -93.8, "LC-ωPBE-D3(BJ)": -87.5, "CCSD(T)": -95.0, "ωB97M-V in C-PCM": -106.6}, {"member": "HF", "ωB97M-V": -136.1, "PBE0-D3(BJ)": -110.9, "r²SCAN-D4": -128.9, "LC-ωPBE-D3(BJ)": -119.7, "CCSD(T)": -128.0, "ωB97M-V in C-PCM": -136.0}, {"member": "H₂O₂, as an oxidant", "ωB97M-V": -519.1, "PBE0-D3(BJ)": -490.8, "r²SCAN-D4": -505.4, "LC-ωPBE-D3(BJ)": -507.6, "CCSD(T)": -526.8, "ωB97M-V in C-PCM": -521.3}, {"member": "peracetic acid, as an oxidant", "ωB97M-V": -522.5, "PBE0-D3(BJ)": -491.8, "r²SCAN-D4": -499.3, "LC-ωPBE-D3(BJ)": -512.0, "CCSD(T)": -527.4, "ωB97M-V in C-PCM": -522.7}], "agreement": {"margin": 4.0, "all methods": {"on_each_member's_sign": {"agree": 4, "disagree": 0}, "on_each_pair's_order": {"agree": 5, "disagree": 1}}, "PBE0-D3(BJ) against ωB97M-V": {"on_each_member's_sign": {"agree": 4, "disagree": 0}, "on_each_pair's_order": {"agree": 5, "disagree": 0, "too_close_to_tell": 1}, "mean_difference": 26.8, "mean_absolute_difference_as_percent_of_the_mean_size": 8.4, "mean_absolute_difference_in_changes_between_members_as_percent_of_their_mean_size": 1.6}, "r²SCAN-D4 against ωB97M-V": {"on_each_member's_sign": {"agree": 4, "disagree": 0}, "on_each_pair's_order": {"agree": 5, "disagree": 0, "too_close_to_tell": 1}, "mean_difference": 13.2, "mean_absolute_difference_as_percent_of_the_mean_size": 4.1, "mean_absolute_difference_in_changes_between_members_as_percent_of_their_mean_size": 3.2}, "LC-ωPBE-D3(BJ) against ωB97M-V": {"on_each_member's_sign": {"agree": 4, "disagree": 0}, "on_each_pair's_order": {"agree": 5, "disagree": 0, "too_close_to_tell": 1}, "mean_difference": 13.3, "mean_absolute_difference_as_percent_of_the_mean_size": 4.2, "mean_absolute_difference_in_changes_between_members_as_percent_of_their_mean_size": 1.3}, "CCSD(T) against ωB97M-V": {"on_each_member's_sign": {"agree": 4, "disagree": 0}, "on_each_pair's_order": {"agree": 5, "disagree": 0, "too_close_to_tell": 1}, "mean_difference": 0.7, "mean_absolute_difference_as_percent_of_the_mean_size": 2.2, "mean_absolute_difference_in_changes_between_members_as_percent_of_their_mean_size": 3.6}, "ωB97M-V in C-PCM against ωB97M-V": {"on_each_member's_sign": {"agree": 4, "disagree": 0}, "on_each_pair's_order": {"agree": 5, "disagree": 0, "too_close_to_tell": 1}, "mean_difference": -1.65, "mean_absolute_difference_as_percent_of_the_mean_size": 0.5, "mean_absolute_difference_in_changes_between_members_as_percent_of_their_mean_size": 0.9}}}]}